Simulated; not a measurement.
{"formula": "Co2(OH)3Cl", "space_group": "C2/m", "property": "refractive index and optical absorption", "method": {"name": "r²SCAN+U by independent particles, moved to HSE06's gap, without excitons, local fields, phonons or spin–orbit coupling", "program": "dft", "known_error": "We have no test on magnets, and in our tests on 54 other crystals with direct gaps over 1.2 eV, it missed the refractive index measured below the gap by 3% on average."}, "notes": ["In a magnet one shift for all transitions is crude, and those within an ion's own shell, which colour many such crystals, are missing.", "The onsets share the error of HSE06's gap. In our tests on 44 magnetic insulators of 3d metals, HSE06 missed the measured gap, mostly an edge of absorption, by 0.7 eV on average, and was usually too wide.", "The remaining notes are on the crystal's structure and ground state.", "In our tests on oxides, the gap in r²SCAN with a U missed measured ones by 0.5 eV on average, and was about as often too wide as too narrow.", "r²SCAN+U can choose the wrong magnetic order, or give one to a crystal that really has none.", "With a U, an order of the d orbitals can distort a crystal far more than it really does."], "caution": "The crystal's structure or ground state is in some doubt; see the notes after the results.", "values": {"refractive_index_at_long_wavelengths": 1.73, "electronic_permittivity": 2.99, "refractive_index_at_589_nm": 1.75, "refractive_index_at_589_nm_by_polarisation": {"at 48° from c": 1.75, "along b": 1.75, "at 20° from a": 1.77}, "birefringence_at_long_wavelengths": 0.018, "birefringence_at_589_nm": 0.019, "abbe_number": 46, "onset_of_direct_absorption_at_1_per_μm_eV": 4.62, "onset_above_band_gap_eV": 0.31, "onset_of_direct_absorption_at_10_per_μm_eV": 6.43, "direct_absorption_at_589_nm_per_μm": 0, "efficiency_of_an_ideal_solar_cell_0.5_μm_thick_by_direct_absorption_percent": 0.0}, "structure": {"cell": {"a": 10.385, "b": 6.887, "c": 6.219, "beta": 118.01}, "sites": [["Co", "2a", 0, 0, 0], ["Co", "2c", 0, 0, 0.5], ["Co", "4e", 0.25, 0.25, 0], ["O", "4i", 0.2322, 0, 0.1624], ["O", "8j", 0.0329, 0.1964, 0.7708], ["H", "4i", 0.2732, 0, 0.3376], ["H", "8j", 0.0341, 0.3042, 0.2716], ["Cl", "4i", 0.2827, 0, 0.7149]], "relaxed_in": "r²SCAN+U (U = 2.3 eV on Co)", "starting_structure": "a calculated one from the Materials Cloud three-dimensional crystals database, as copied in the data set Massive Atomic Diversity"}, "ground_state": {"method": "r²SCAN+U", "program": "dft", "energy_above_hull_meV_per_atom": 0, "magnetic_order": "ferrimagnetic", "kind_of_order_is_decided_in_this_method": false}, "notes_on_the_results": {"notes": ["Every transition is moved up by 1.27 eV, which makes the least direct gap 4.33 eV, as in HSE06. The band gap in HSE06 is 4.31 eV, and without a phonon or the flip of a spin nothing is absorbed between the two.", "The transition across r²SCAN+U's least direct gap, at Γ, is forbidden or nearly so: its Kane energy 2|p|²/m is under 0.01 eV. The first transition at that point whose mean Kane energy is 1 eV or more lies 2.43 eV higher.", "Some polarisation reaches 1 per μm at 4.50 eV, and at 4.71 eV all of them do, a spread of 0.21 eV. The first polarisation lies along b and the last at 6° from a, 90° apart.", "Up to 11 eV, the mean ε₂, smoothed, has peaks of 0.31 at 4.9 eV and 3.0 at 8.3 eV.", "The remaining notes are on the crystal's structure and ground state.", "The crystal's structure is within 0.1 Å of space group R-3m.", "The crystal's relaxation began in space group R-3m with 18 atoms in the primitive cell, and didn't keep that symmetry.", "The magnetic order is undecided, since the lowest states are too close to rank with confidence."]}, "run_times": {"this_property": ["HSE06 single point with band energies (18 atoms, 3×3×3 k-mesh, bands at 5 k-points, spin-polarised): 45 s on 16 vCPUs (AMD EPYC).", "r²SCAN+U single point with independent-particle optics, 2 runs (18 atoms, 192 k-points, spin-polarised): 61 s (1 k-point for the optics, 47 empty bands) and 8.2 min (67 empty bands) on 16 vCPUs (AMD EPYC).", "Together these used 2.6 vCPU-hours."]}}